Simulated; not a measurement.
{"fragment": "Mo(C6H6)(CO)2", "formula": "MoC8H6O2", "abbreviations": {"C6H6": "benzene, C6H6"}, "face": "Mo(110)", "about": "Part of a network of reactions for the thermal atomic layer deposition of Mo on itself. The slab was cut from the crystal at rev-vdW-DF2's lattice (a = 3.149 Å), and is 6.7 Å thick, with its lowest 50% of atoms held. In rev-vdW-DF2's tests of this slab with Cl, CO and an adatom, a finer k-mesh than the energies' moved an energy of adsorption by up to 0.03 eV (1.5%), a wider cell (where the site was the same) by 0.02 eV (0.8%), and more held layers by 0.02 eV (0.9%), where the percentages are of those energies' mean size. ", "method": "Plane-wave PAW DFT. rev-vdW-DF2 made the structures and vibrations, from starts that learned potentials proposed, and r²SCAN+rVV10, optB88-vdW and RPBE are single points on those structures. optB88-vdW is close kin to rev-vdW-DF2, so their agreement shows little, and RPBE has no dispersion, so it binds large fragments too weakly. A star marks what is adsorbed. Each fragment is alone in its cell on a clean face, where a film that grows is crowded and rough. Energies are electronic, with no zero-point energy unless they say so. The slab is Mo100, with its lowest 50 atoms held, in a cell of 1.75 nm² by 25 Å, with a dipole correction. Its k-mesh is 2×2 shifted for structures and 3×3 for energies, which are extrapolated from a Gaussian smearing of 0.2 eV. Each energy had a search for lower electronic states. rev-vdW-DF2's also tested for a magnet, and the other methods have spin only where it found one. Free molecules and solids were relaxed in rev-vdW-DF2 too, in cells and meshes of their own, and each method has one cutoff for them and the slab. Atoms count as bonded within 1.22 times the sum of their covalent radii plus 0.1 Å, and hollows of different stacking aren't told apart. Wavenumbers are with the slab held still, so by the reduced mass the stretch of a bond to one of its atoms is too low, by up to about half where that atom is much the lighter.", "search": "The learned potential PET-MAD relaxed 112 starts, which were made by docking it at random sites. It then tried 96 changes to the lowest. Another learned potential relaxed 144 more starts. DFT relaxed 4 of the proposed structures.", "known_errors": ["Against 9 binding energies of H, O and small molecules on Ru, Rh and Ir, derived from measurements, the mean absolute error was 0.33 eV (29% of the mean size) in rev-vdW-DF2, 0.49 (43%) in r²SCAN+rVV10, 0.33 (29%) in optB88-vdW and 0.29 (25%) in RPBE. In rev-vdW-DF2, all of them were too strong. RPBE's error is mostly that of NH₃ and two alkanes, which it binds too weakly or not at all. In rev-vdW-DF2, 7 differences between them of over 0.2 eV (0.61 on average) were 25% off, and 100% had the right sign. So rev-vdW-DF2 missed our pass mark (0.2 eV and 25%, with differences under 50% off and 85% right in sign). Trends between faces are barely tested. No measured case had a halogen, a precursor or a large ligand, or was on Mo or a compound.", "In all 26 whole reactions that were checked against tabulated enthalpies (of metal halides, carbonyls and RuO₄), all four methods put the way from the gaseous precursor to the film too far uphill, by a mean 1.6 to 1.9 eV a molecule (47% to 57% of the mean size). Their spread doesn't show this error, and how it's shared among the steps is unknown.", "A random 75 early fragments were searched again, about three times as hard and from another seed. In rev-vdW-DF2 that found a state over 0.1 eV lower (3% of a mean formation energy) in 6 of them, by at most 0.8 eV. The larger ones among them had had about 50 to 65 starts on PET-MAD, where later ones have 112."], "first_starts_that_became_something_else_on_PET-MAD": {"Mo(C6H6)(CO)* + CO*": 3, "Mo(cyclo[C(O)CHCHCHCH])(C2H2)(CO)*": 2, "Mo([O][C]1[CH]2[CH][CH][CH][CH]1[CH]2)(CO)*": 2, "MoH(cyclo[CCHCHCHCHCH])(CO)2*": 1, "others": 1}, "formation_energy_eV": {"reaction": "Mo(solid) + 8 CH4(g) + 2 H2O(g) → Mo(C6H6)(CO)2* + 15 H2(g)", "rev-vdW-DF2": 5.95, "r²SCAN+rVV10": 6.92, "optB88-vdW": 5.85, "RPBE": 8.95, "range": "3.10 eV, 45% of their mean size (1.07 eV without RPBE)", "signs": "agree"}, "in_rev-vdW-DF2": {"bonded": "Mo to 4 Mo; C to 3 Mo (×2); O to 2 Mo (×2)", "bonds_to_the_slab_Å": {"Mo1–Mo(s)": [2.57, 2.81, 3.1, 3.1], "C14–Mo(s)": [2.09, 2.22, 2.33], "O15–Mo(s)": [2.13, 2.39], "C16–Mo(s)": [2.1, 2.22, 2.33], "O17–Mo(s)": [2.13, 2.4]}, "own_bonds_Å": {"Mo1–C2": 2.35, "Mo1–C4": 2.37, "C2–C4": 1.43, "Mo1–C6": 2.33, "C4–C6": 1.41, "Mo1–C8": 2.29, "C6–C8": 1.43, "Mo1–C10": 2.33, "C8–C10": 1.42, "Mo1–C12": 2.36, "C2–C12": 1.43, "C10–C12": 1.41, "Mo1–C14": 2.16, "C14–O15": 1.37, "Mo1–C16": 2.15, "C16–O17": 1.37}, "bader_charge_e": -1.94, "bader_charges_e": {"Mo1": 0.94, "C2": -0.13, "C4": -0.1, "C6": -0.09, "C8": -0.11, "C10": -0.09, "C12": -0.1, "C14": -0.28, "O15": -1.06, "C16": -0.28, "O17": -1.06}, "work_function_eV": {"clean": 4.84, "with_it": 4.18}, "d_band_centre_of_the_bonded_atoms_when_clean_eV": -0.2, "largest_move_of_a_slab_atom_Å": 0.14, "wavenumbers_cm-1": "44 61 66 140 145 150 191 194 275 287 325 328 343 346 354 394 406 422 427 507 530 589 594 615 753 825 847 877 918 936 957 990 995 997 1001 1004 1120 1136 1138 1316 1362 1423 1424 1462 1478 3087 3094 3096 3105 3108 3120", "poses_and_their_eV_above_it_on_the_structures_mesh": [["Mo to 4 Mo; C to 3 Mo (×2); O to 2 Mo (×2)", 0.0], ["Mo to 4 Mo; C to 3 Mo (×2); O to 1 Mo; O to 2 Mo", 0.03], ["Mo to 4 Mo; C to 3 Mo (×2); O to 2 Mo; O to 1 Mo", 0.03]], "structure_Å": "Mo1 0.00 0.00 2.17; C2 1.30 1.59 3.31; H3 1.97 2.35 2.92; C4 -0.06 1.90 3.58; H5 -0.45 2.89 3.31; C6 -0.93 0.92 4.09; H7 -1.99 1.14 4.22; C8 -0.45 -0.39 4.38; H9 -1.14 -1.16 4.74; C10 0.93 -0.68 4.19; H11 1.30 -1.69 4.38; C12 1.80 0.30 3.67; H13 2.84 0.05 3.46; C14 -2.02 0.09 1.43; O15 -3.34 0.11 1.80; C16 0.75 -1.88 1.43; O17 1.22 -3.11 1.80; Mo(s) -1.58 1.56 0.00; Mo(s) -0.84 -1.19 0.05; Mo(s) 1.08 1.53 0.07; Mo(s) 2.00 -0.98 0.01; Mo(s) -3.49 -1.11 0.06; Mo(s) -4.40 1.47 0.13; Mo(s) 0.12 -3.66 0.06; Mo(s) 2.85 -3.66 0.13"}, "run_times": ["a search for a fragment's poses with the learned potential PET-MAD (117 atoms): 1,048 s on 16 vCPUs (AMD EPYC).", "relaxations with a learned potential, and not DFT (117 atoms): 30 s on one shared H100.", "rev-vdW-DF2 relaxation of a slab, 5 runs (100 to 117 atoms): 112 to 1,353 s each on 16 vCPUs (AMD EPYC).", "rev-vdW-DF2 single point on a slab, with a search for lower electronic states, 4 runs (100 to 117 atoms): 64 to 963 s each on 16 vCPUs (AMD EPYC).", "r²SCAN+rVV10 single point on a slab, with a search for lower electronic states, 2 runs (100 to 117 atoms): 253 to 408 s each on 16 vCPUs (AMD EPYC, Intel Xeon).", "optB88-vdW single point on a slab, with a search for lower electronic states, 2 runs (100 to 117 atoms): 78 to 155 s each on 16 vCPUs (AMD EPYC).", "RPBE single point on a slab, with a search for lower electronic states, 2 runs (100 to 117 atoms): 63 to 137 s each on 16 vCPUs (AMD EPYC).", "rev-vdW-DF2 force constants of an adsorbate by finite differences in the DFT code, 3 runs (117 atoms): 1,471 to 2,043 s each on 16 vCPUs (AMD EPYC, Intel Xeon)."]}